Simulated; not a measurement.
{"formula": "BiPdSe", "space_group": "P2_13", "property": "phonon-limited electrical resistivity", "method": {"name": "Harmonic phonons and their coupling to the electrons by linear response in PBEsol, with spin–orbit coupling, and then the Boltzmann equation, whose result our own script scales to the converged plasma energy", "program": "dft", "known_error": "In our tests on 16 heavy metals it gave 0.6 to 1.3 times the measured resistivities, and typically 0.85 times."}, "notes": ["The mesh of phonons stands for a supercell 11 Å wide. The electrons' smearing of 0.4 eV, with which the phonons were calculated, can hide a weak charge-density wave. For the sums over the Fermi surface, the phonons and their coupling were interpolated onto a much denser mesh.", "The wire is a square one along an edge of the cubic cell, whose walls scatter every electron diffusely. Wires in other directions may differ: in our two tests on cubic metals, they gave up to 7% more in NiAl, and about twice as much in ReO₃.", "In our tests on 19 superconductors, which were without spin–orbit coupling, λ in PBEsol missed the value inferred from experiment by a factor of 1.4 on average.", "It's in PBEsol since we don't run r²SCAN's linear response with spin–orbit coupling."], "caution": "Some of these results are doubtful; see the notes after them.", "values": {"resistivity_300K_microohm_cm": 51, "resistivity_rise_300K_percent_per_K": 0.35, "resistivity_77K_microohm_cm": 9.9, "resistivity_of_8nm_wire_along_best_of_three_axes_300K_microohm_cm": 91, "current_weighted_mean_free_path_300K_nm": 5.7, "drude_lifetime_300K_fs": 11, "electronic_thermal_conductivity_by_wiedemann_franz_300K_W_per_m_K": 14, "plasma_energy_eV": 3.0, "root_mean_square_fermi_speed_1e6_m_per_s": 0.39, "states_of_both_spins_at_fermi_level_per_eV_per_atom": 0.48, "electron_phonon_coupling_lambda": 0.4, "transport_electron_phonon_coupling": 0.39, "phonon_energy_below_which_half_of_the_transport_coupling_lies_meV": 12, "phonon_energy_below_which_half_of_the_resistivity_at_77K_lies_meV": 8.7}, "structure": {"cell": {"a": 6.497}, "sites": [["Bi", "4a", 0.3719, 0.3719, 0.3719], ["Pd", "4a", 0.0105, 0.0105, 0.0105], ["Se", "4a", 0.6184, 0.6184, 0.6184]], "relaxed_in": "r²SCAN", "starting_structure": "a calculated one from the Materials Project"}, "ground_state": {"method": "r²SCAN", "program": "dft", "energy_above_hull_meV_per_atom": 0, "magnetic_order": "none"}, "notes_on_the_results": {"notes": ["The values aren't for the structure given, but for the one to which it relaxes again in PBEsol without spin–orbit coupling, where its volume is 3.4% smaller.", "The density of states is averaged over much less than 0.1 eV, and a mean over that range differs from it.", "In μΩ cm, the resistivity is 1207 times the transport coupling, λ_tr, over the square of the plasma energy in eV, times 0.98 for how fully 300 K excites the phonons, and times 0.96 for the rest: the current favours the states that scatter least, and the bands change within kT of the Fermi level. The rise with temperature and the value at 77 K are by Ziman's formula, which at 77 K lay 10 to 80% above the full Boltzmann equation in our tests.", "The mean free path isn't scaled to the converged plasma energy, and its convergence with the mesh for the Fermi surface wasn't checked. With an eighth of the points on the mesh for the Fermi surface, the resistivity comes out within 1%, and the wire's differs by 1%. The full mesh's density of states is within 3% of the converged one. The phonons' own mesh wasn't refined. At q = (0.5, 0, 0) and q = (0.5, 0.5, 0.5) in the reciprocal axes of the cell that is given, where a distortion would double the primitive cell, the phonons are merely interpolated, so an instability there could be missed."]}, "run_times": {"this_property": ["PBEsol single point, 2 runs (12 atoms): 11 s (32 k-points) and 39 s (432 k-points) on 4 vCPUs (Intel Xeon).", "PBEsol relaxation (12 atoms, 128 k-points, 6 steps): 35 s on 4 vCPUs (Intel Xeon).", "PBEsol+SOC DFPT electron–phonon coupling with its ground state, Boltzmann resistivity and Eliashberg equations (12 atoms, 108 k-points, 4-point q-mesh, 2,048-point fine k- and q-mesh): 83 min on 60 vCPUs (Intel Xeon).", "Together these used 83 vCPU-hours."]}}